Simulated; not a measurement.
{"formula": "CsTaS3", "space_group": "Pnma", "property": "spin–orbit splittings at the band edges", "method": {"name": "r²SCAN with spin–orbit coupling", "program": "dft", "known_error": "In our tests on 11 semiconductors with no atom heavier than tellurium, r²SCAN's split-off energies were typically 5% under the measured ones (in Carrier and Wei, arXiv:cond-mat/0403409), while its gaps are usually too narrow, and its spin splittings have had only one test against measurement (Sakano et al., arXiv:1205.3005)."}, "notes": ["The bands, and so the gap, were made self-consistent with spin–orbit coupling, with no atom moved.", "The crystal has an inversion, which with time reversal keeps every level twofold, so no band's spins are split.", "Coordinates of k are in the reciprocal axes of the conventional cell.", "The remaining notes are on the crystal's structure and ground state.", "The gap in r²SCAN+rVV10 is typically 20 to 30% too narrow, by our tests."], "values": {"r²SCAN_gap_without_the_coupling_eV": 1.41, "r²SCAN_gap_with_the_coupling_eV": 1.4, "valence_top_at": "near k = (0.04, 0, 0)", "conduction_bottom_at": "near k = (0.04, 0, 0)", "valence_spin_splitting_meV": 0, "valence_spin_splitting_coefficient_α_eV_Å": 0, "conduction_spin_splitting_meV": 0, "conduction_spin_splitting_coefficient_α_eV_Å": 0}, "structure": {"cell": {"a": 6.167, "b": 7.209, "c": 12.965}, "sites": [["Cs", "4c", 0.1979, 0.25, 0.0754], ["Ta", "4c", 0.0369, 0.25, 0.7111], ["S", "4c", 0.1968, 0.25, 0.5586], ["S", "8d", 0.2402, 0.0224, 0.8033]], "relaxed_in": "r²SCAN+rVV10", "starting_structure": "a calculated one from the Alexandria database"}, "ground_state": {"method": "r²SCAN+rVV10", "program": "dft", "energy_above_hull_meV_per_atom": 0, "magnetic_order": "none"}, "notes_on_the_results": {"notes": ["Without the coupling, neither edge is a threefold level that lies clear of the other bands, so no split-off energy is given.", "The remaining notes are on the crystal's structure and ground state.", "The crystal's relaxation began in space group P2_1/c with 20 atoms in the primitive cell, and ended within 0.03 Å of the higher symmetry of space group Pnma."]}, "run_times": {"this_property": ["r²SCAN single point (20 atoms, 16 k-points): 13 s on 4 vCPUs (AMD EPYC).", "r²SCAN single point (20 atoms, 72 k-points): 13 s on 16 vCPUs (Intel Xeon).", "r²SCAN single point with band energies (20 atoms, 16 k-points, bands at 74 k-points): 20 s on 16 vCPUs (Intel Xeon).", "r²SCAN single point with band energies (20 atoms, 16 k-points, bands at 5 k-points): 12 s on 4 vCPUs (AMD EPYC).", "r²SCAN+SOC single point with band energies (20 atoms, 16 k-points, with a search for the band edges over many further k-points): 21 s on 16 vCPUs (Intel Xeon).", "Together these used 16 vCPU-minutes."]}}